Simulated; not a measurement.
{"subject": "A step of wet etching: the Si–N bond of Si(NH₂)₃–N(SiH₃)₂, attacked in water by HF₂⁻ with NH₄⁺, with 3 further water molecules", "context": "The cluster is a free molecule that stands for one site of silicon nitride, with no lattice to hold it. The etchant is met in buffered HF. Clusters and etchants are crossed systematically, so this needn't be a workable etch, and one step's rate isn't a film's etch rate.", "cluster_smiles": "N[Si:1](N)(N)[N:2]([SiH3])[SiH3]", "etchant_smiles": "[F-:3].F.[NH4+]", "numbered_atoms": "1 is the centre, 2 leaves it, and 3 or an atom like it attacks. Protons on N, O, S and halogens are free to move, so the names are of the starting forms.", "total_charge": 0, "method": {"search": "A learned potential (OrbMol-v2), with a correction for the solvent that we fitted to DFT, searched at random for the complexes, intermediates and saddles, with protons passing directly or by way of the other molecules. It kept only paths on which the named etchant breaks the named bond, though a water may bind the centre too, and which leave the cluster's other bonds whole. So an attack by another of the molecules, on another bond or on a capping group may be faster. Most of that search ran on a quicker network that we taught to copy the potential, which then refined the lowest. All structures are closed shells, so no path by way of radicals, or of the solid's own electrons and holes, was searched.", "structures_and_vibrations": "B3LYP-D4 in PySCF, in a C-PCM continuum of water with SMD's radii (but at least 2 Å for metals), then converged the lowest candidates, followed each saddle downhill to both its ends by relaxations in short steps, and gave the vibrations, by differences of its forces. Its basis is def2-SVP on H to F, and def2-TZVP on heavier atoms without the main groups' f functions, with diffuse functions on N, chalcogens and halogens. Every structure, vibration and energy here is from DFT or beyond. ", "energies": "Final energies are single points by PySCF, in the def2-TZVPD basis with density fitting, in SMD's continuum of water at 25 °C, with SMD18's radii for Br and I and at least 2 Å for each metal. Elements past Kr have def2's scalar-relativistic core potentials, and there is no other relativity, no spin–orbit coupling and no counterpoise correction. The second continuum is C-PCM, with 1.2 times the van der Waals radii (1.32 Å for H, and at least 2.4 Å for metals) and no surface tensions. The values in a vacuum are on the same structures. There most ions with two or more negative charges don't bind their last electrons, which only the basis holds in. CCSD(T) is a composite estimate of its basis limit in a vacuum, with ωB97M-V's solvation energy added: Hartree–Fock in quadruple zeta, MP2's correlation extrapolated from triple and quadruple zeta (both by PySCF), and Psi4's DLPNO-CCSD(T) less its local MP2 in triple zeta, with its normal cut-offs, but for a tight one on pairs and looser ones on triples. The bases are jun-cc-pV(n+d)Z for H, B to F and Al to Cl, cc-pwCVnZ for the d block, and aug-cc-pwCVnZ less its highest diffuse shell for the heavier p block, with core potentials from Cu on. The d block's outer cores and the heavier p block's d shells are correlated, and other cores are frozen. On 14 small reactions of ours, the local approximation was 0.014 eV (0.6% of their mean size) from canonical CCSD(T) on average, and at most 0.04 eV (3%), and bound every complex a little too weakly.", "charges_and_bond_orders": "Charges, Wiberg's bond orders (both in intrinsic atomic orbitals) and frontier levels are ωB97M-V's in SMD. Atoms are numbered by their lines in that point's own structure, and angles are in degrees.", "free_energies": "A free energy adds to each method's energy the zero-point and thermal terms of a rigid rotor and harmonic oscillator, with Grimme's free-rotor entropy for soft modes, at 1 mol/L. Each state is the lowest arrangement that was found for it, with no symmetry number or entropy of conformers, so values are for one bond. Changes of conformer and of hydrogen bonds, the moves of protons away from an intermediate's centre or within the reactants' and products' complexes, and a metal's uptake of water are all taken to be fast.", "barriers_and_rates": "The barrier is the largest rise in free energy along the path, from the separate reactants, their complex, or any intermediate that is reached before that rise's top. B3LYP-D4, with estimated thermal terms, judges which minima off the path are so reached. But where such a minimum seemed deep enough to raise the barrier, and its way in lay within about 30 kJ/mol of that top, ωB97M-V at 25 °C settles it for all methods. Every method's barrier is along the path that is lowest by ωB97M-V, which needn't be its own lowest. Rates are Eyring's, with no tunnelling or recrossing. The continuum is that of pure water at 25 °C at every temperature, which is a rough stand-in for a hot or concentrated bath, and its own entropy is counted in the energy. Bringing molecules together costs a gas's entropy here, so a barrier from the separate reactants probably grows too fast with temperature, by roughly 15 kJ/mol in 100 K, and these rates give no reliable activation energy."}, "known_errors": "These calculations missed their check against measurements, in every method. On 31 measured rates of molecules in water, ωB97M-V's barriers are 13 kJ/mol (17%) off on average, which is over a hundredfold in rate. It orders 49 of 53 clearly different pairs of molecules' rates rightly, but its differences are about as far off as the measured ones are large. Against 19 etch rates of Si, Ge and their compounds, each taken as one site's barrier, it's 27 kJ/mol (30%) off, and orders only 16 of 21 clear pairs rightly, so it doesn't predict selectivities. Its 22 activation energies are 30 kJ/mol (51%) too low on average. No molecule tested an oxidation, fluoride's attack on Si, or any bond of Si or Ge but Si–O, and nothing tested HfO₂, ZrO₂, a low-k film or any III–V compound but AlN. For Si–N bonds, ωB97M-V's barriers are 38 kJ/mol (40%) too low on average against six etch rates of silicon nitride, and they wrongly make it faster than silica in dilute HF. In our own tests, three new searches in place of the one, with an earlier and less thorough way of following them up, moved 102 barriers by 4 kJ/mol (6%) on average, 13 of them by over 10, and by at most 26. Converging and vibrating the structures again in a triple-zeta basis on every atom moved 21 smaller cases' barriers by 1.2 kJ/mol (1.4%) on average, and by at most 4. The forces leave out the grid's response. Adding it, on a finer grid, moved 34 structures' free energies by 0.3 kJ/mol on average (0.4% of a typical barrier), and by at most 3.", "separate_reactants": {"about": "The zero of every level is the cluster alone at 1 mol/L, and the etchant together with its waters at 1 mol/L, each in the continuum. That leaves out the coming together of HF₂⁻ and NH₄⁺ from a dilute bath, whose free energy is +11 kJ/mol by ωB97M-V at 1 mol/L, from three waters round each.", "cluster": {"centre": "Si2", "centre's_charge": 1.73, "centre's_neighbours": [{"atoms": "Si2–N5", "group": "N(Si)(Si), which leaves", "length_ang": 1.753, "bond_order": 0.69, "charge": -1.33, "hydrogen_bonds_accepted": 0}, {"atoms": "Si2–N1", "group": "NH₂", "length_ang": 1.714, "bond_order": 0.82, "charge": -1.05, "hydrogen_bonds_accepted": 0, "angle_from_the_leaving_atom": 118}, {"atoms": "Si2–N3", "group": "NH₂", "length_ang": 1.719, "bond_order": 0.8, "charge": -1.04, "hydrogen_bonds_accepted": 0, "angle_from_the_leaving_atom": 104}, {"atoms": "Si2–N4", "group": "NH₂", "length_ang": 1.718, "bond_order": 0.8, "charge": -1.04, "hydrogen_bonds_accepted": 0, "angle_from_the_leaving_atom": 104}], "highest_filled_eV": -9.353, "lowest_empty_eV": 0.843}, "etchant_with_its_waters": {"molecules": "HF₂⁻ + NH₄⁺ + 3 H₂O", "highest_filled_eV": -11.541}}, "mechanism": "associative: the centre takes a new group, and the bond breaks afterwards", "lowest_path_found": [{"point": "the reactants' complex", "molecules": "Si₃H₁₃N₄⁺ + 2 F⁻ + NH₄⁺ + 3 H₂O", "free_energy_at_25_C_kJ_per_mol": {"ωB97M-V": 15.6, "PBE0-D3(BJ)": 3.5, "r²SCAN-D4": 3.7, "LC-ωPBE-D3(BJ)": 9.7, "ωB97M-V in C-PCM": 22.5}, "energy_without_thermal_terms_by_ωB97M-V_kJ_per_mol": -57.0, "centre": "Si2", "centre's_charge": 1.76, "centre's_neighbours": [{"atoms": "Si2–N5", "group": "N(Si)(Si), which leaves", "length_ang": 1.721, "bond_order": 0.77, "charge": -1.33, "hydrogen_bonds_accepted": 0}, {"atoms": "Si2–N1", "group": "NH₂", "length_ang": 1.704, "bond_order": 0.83, "charge": -1.02, "hydrogen_bonds_accepted": 1, "angle_from_the_leaving_atom": 115}, {"atoms": "Si2–N3", "group": "NH₂", "length_ang": 1.687, "bond_order": 0.89, "charge": -1.04, "hydrogen_bonds_accepted": 0, "angle_from_the_leaving_atom": 111}, {"atoms": "Si2–N4", "group": "NH₃", "length_ang": 1.821, "bond_order": 0.57, "charge": -0.83, "hydrogen_bonds_accepted": 0, "angle_from_the_leaving_atom": 106}]}, {"point": "saddle 1", "what": "Between the two ends of its descents, Si2–F8 forms.", "unstable_mode_per_cm": "94i", "that_mode_mostly_changes": ["Si2–F8"], "free_energy_at_25_C_kJ_per_mol": {"ωB97M-V": 31.2, "PBE0-D3(BJ)": 29.1, "r²SCAN-D4": 23.9, "LC-ωPBE-D3(BJ)": 28.4, "ωB97M-V in C-PCM": 47.0}, "energy_without_thermal_terms_by_ωB97M-V_kJ_per_mol": -43.7, "centre": "Si2", "centre's_charge": 1.74, "centre's_neighbours": [{"atoms": "Si2–N5", "group": "N(Si)(Si), which leaves", "length_ang": 1.725, "bond_order": 0.78, "charge": -1.32, "hydrogen_bonds_accepted": 0}, {"atoms": "Si2–N1", "group": "NH₃", "length_ang": 1.837, "bond_order": 0.58, "charge": -0.79, "hydrogen_bonds_accepted": 0, "angle_from_the_leaving_atom": 108}, {"atoms": "Si2–N3", "group": "NH₂", "length_ang": 1.712, "bond_order": 0.84, "charge": -1.0, "hydrogen_bonds_accepted": 1, "angle_from_the_leaving_atom": 122}, {"atoms": "Si2–N4", "group": "NH₂", "length_ang": 1.74, "bond_order": 0.77, "charge": -1.01, "hydrogen_bonds_accepted": 1, "angle_from_the_leaving_atom": 109}, {"atoms": "Si2–F8", "group": "F", "length_ang": 2.42, "bond_order": 0.12, "charge": -0.66, "hydrogen_bonds_accepted": 2, "angle_from_the_leaving_atom": 78}]}, {"point": "intermediate 1", "what": "an adduct", "molecules": "Si₃H₁₃N₄F + F⁻ + NH₄⁺ + 3 H₂O", "free_energy_at_25_C_kJ_per_mol": {"ωB97M-V": -27.7, "PBE0-D3(BJ)": -29.6, "r²SCAN-D4": -35.1, "LC-ωPBE-D3(BJ)": -31.9, "ωB97M-V in C-PCM": -10.3}, "energy_without_thermal_terms_by_ωB97M-V_kJ_per_mol": -97.0, "centre": "Si2", "centre's_charge": 1.76, "centre's_neighbours": [{"atoms": "Si2–N5", "group": "N(Si)(Si), which leaves", "length_ang": 1.766, "bond_order": 0.66, "charge": -1.34, "hydrogen_bonds_accepted": 0}, {"atoms": "Si2–N1", "group": "NH₃", "length_ang": 2.037, "bond_order": 0.39, "charge": -0.77, "hydrogen_bonds_accepted": 0, "angle_from_the_leaving_atom": 91}, {"atoms": "Si2–N3", "group": "NH₂", "length_ang": 1.734, "bond_order": 0.79, "charge": -1.0, "hydrogen_bonds_accepted": 1, "angle_from_the_leaving_atom": 117}, {"atoms": "Si2–N4", "group": "NH₂", "length_ang": 1.742, "bond_order": 0.77, "charge": -0.99, "hydrogen_bonds_accepted": 1, "angle_from_the_leaving_atom": 116}, {"atoms": "Si2–F8", "group": "F", "length_ang": 1.73, "bond_order": 0.47, "charge": -0.62, "hydrogen_bonds_accepted": 1, "angle_from_the_leaving_atom": 96}], "imaginary_modes_counted_as_real_per_cm": ["13i"]}, {"point": "saddle 2", "what": "Between the two ends of its descents, H28 moves from N10 to N3.", "unstable_mode_per_cm": "1075i", "that_mode_mostly_changes": ["N10–H28", "N3–H28"], "free_energy_at_25_C_kJ_per_mol": {"ωB97M-V": -13.0, "PBE0-D3(BJ)": -19.0, "r²SCAN-D4": -26.2, "LC-ωPBE-D3(BJ)": -17.6, "ωB97M-V in C-PCM": -3.0}, "energy_without_thermal_terms_by_ωB97M-V_kJ_per_mol": -73.8, "centre": "Si2", "centre's_charge": 1.76, "centre's_neighbours": [{"atoms": "Si2–N5", "group": "N(Si)(Si), which leaves", "length_ang": 1.762, "bond_order": 0.7, "charge": -1.33, "hydrogen_bonds_accepted": 0}, {"atoms": "Si2–N1", "group": "NH₃", "length_ang": 1.987, "bond_order": 0.44, "charge": -0.78, "hydrogen_bonds_accepted": 0, "angle_from_the_leaving_atom": 93}, {"atoms": "Si2–N3", "group": "NH₃", "length_ang": 1.811, "bond_order": 0.62, "charge": -0.89, "hydrogen_bonds_accepted": 0, "angle_from_the_leaving_atom": 113}, {"atoms": "Si2–N4", "group": "NH₂", "length_ang": 1.71, "bond_order": 0.86, "charge": -1.03, "hydrogen_bonds_accepted": 0, "angle_from_the_leaving_atom": 124}, {"atoms": "Si2–F8", "group": "F", "length_ang": 1.73, "bond_order": 0.47, "charge": -0.64, "hydrogen_bonds_accepted": 0, "angle_from_the_leaving_atom": 91}], "other_changing_bonds": [{"atoms": "N3–H28", "length_ang": 1.28, "bond_order": 0.45}, {"atoms": "N10–H28", "length_ang": 1.326, "bond_order": 0.42}], "other_imaginary_modes_counted_as_real_per_cm": ["65i"]}, {"point": "intermediate 2", "what": "an adduct", "molecules": "Si₃H₁₄N₄F⁺ + F⁻ + NH₃ + 3 H₂O", "free_energy_at_25_C_kJ_per_mol": {"ωB97M-V": -18.8, "PBE0-D3(BJ)": -19.2, "r²SCAN-D4": -25.3, "LC-ωPBE-D3(BJ)": -21.8, "ωB97M-V in C-PCM": 1.6}, "energy_without_thermal_terms_by_ωB97M-V_kJ_per_mol": -94.5, "centre": "Si2", "centre's_charge": 1.78, "centre's_neighbours": [{"atoms": "Si2–N5", "group": "N(Si)(Si), which leaves", "length_ang": 1.746, "bond_order": 0.69, "charge": -1.34, "hydrogen_bonds_accepted": 0}, {"atoms": "Si2–N1", "group": "NH₂", "length_ang": 1.709, "bond_order": 0.85, "charge": -1.0, "hydrogen_bonds_accepted": 1, "angle_from_the_leaving_atom": 121}, {"atoms": "Si2–N3", "group": "NH₃", "length_ang": 1.91, "bond_order": 0.5, "charge": -0.78, "hydrogen_bonds_accepted": 0, "angle_from_the_leaving_atom": 96}, {"atoms": "Si2–N4", "group": "NH₃", "length_ang": 1.981, "bond_order": 0.44, "charge": -0.76, "hydrogen_bonds_accepted": 0, "angle_from_the_leaving_atom": 93}, {"atoms": "Si2–F9", "group": "F", "length_ang": 1.654, "bond_order": 0.57, "charge": -0.58, "hydrogen_bonds_accepted": 1, "angle_from_the_leaving_atom": 111}]}, {"point": "saddle 3", "what": "Between the two ends of its descents, Si2–F8 forms.", "unstable_mode_per_cm": "106i", "that_mode_mostly_changes": ["Si2–F8"], "free_energy_at_25_C_kJ_per_mol": {"ωB97M-V": -11.5, "PBE0-D3(BJ)": -2.3, "r²SCAN-D4": -13.6, "LC-ωPBE-D3(BJ)": -9.1, "ωB97M-V in C-PCM": 1.9}, "energy_without_thermal_terms_by_ωB97M-V_kJ_per_mol": -76.3, "centre": "Si2", "centre's_charge": 1.76, "centre's_neighbours": [{"atoms": "Si2–N5", "group": "N(Si)(Si), which leaves", "length_ang": 1.772, "bond_order": 0.66, "charge": -1.33, "hydrogen_bonds_accepted": 0}, {"atoms": "Si2–N1", "group": "NH₃", "length_ang": 1.909, "bond_order": 0.51, "charge": -0.76, "hydrogen_bonds_accepted": 0, "angle_from_the_leaving_atom": 98}, {"atoms": "Si2–N3", "group": "NH₃", "length_ang": 1.944, "bond_order": 0.47, "charge": -0.75, "hydrogen_bonds_accepted": 0, "angle_from_the_leaving_atom": 97}, {"atoms": "Si2–N4", "group": "NH₂", "length_ang": 1.741, "bond_order": 0.78, "charge": -1.01, "hydrogen_bonds_accepted": 0, "angle_from_the_leaving_atom": 103}, {"atoms": "Si2–F8", "group": "F", "length_ang": 2.44, "bond_order": 0.15, "charge": -0.63, "hydrogen_bonds_accepted": 3, "angle_from_the_leaving_atom": 173}, {"atoms": "Si2–F9", "group": "F", "length_ang": 1.683, "bond_order": 0.53, "charge": -0.6, "hydrogen_bonds_accepted": 0, "angle_from_the_leaving_atom": 98}]}, {"point": "intermediate 3", "what": "an adduct", "molecules": "Si₃H₁₄N₄F₂ + NH₃ + 3 H₂O", "free_energy_at_25_C_kJ_per_mol": {"ωB97M-V": -55.7, "PBE0-D3(BJ)": -49.0, "r²SCAN-D4": -62.0, "LC-ωPBE-D3(BJ)": -52.4, "ωB97M-V in C-PCM": -45.5}, "energy_without_thermal_terms_by_ωB97M-V_kJ_per_mol": -133.0, "centre": "Si2", "centre's_charge": 1.79, "centre's_neighbours": [{"atoms": "Si2–N5", "group": "N(Si)(Si), which leaves", "length_ang": 1.842, "bond_order": 0.6, "charge": -1.32, "hydrogen_bonds_accepted": 0}, {"atoms": "Si2–N1", "group": "NH₃", "length_ang": 1.963, "bond_order": 0.44, "charge": -0.73, "hydrogen_bonds_accepted": 0, "angle_from_the_leaving_atom": 89}, {"atoms": "Si2–N3", "group": "NH₂", "length_ang": 1.82, "bond_order": 0.65, "charge": -0.98, "hydrogen_bonds_accepted": 1, "angle_from_the_leaving_atom": 179}, {"atoms": "Si2–N4", "group": "NH₃", "length_ang": 1.985, "bond_order": 0.43, "charge": -0.75, "hydrogen_bonds_accepted": 0, "angle_from_the_leaving_atom": 89}, {"atoms": "Si2–F8", "group": "F", "length_ang": 1.707, "bond_order": 0.48, "charge": -0.63, "hydrogen_bonds_accepted": 0, "angle_from_the_leaving_atom": 91}, {"atoms": "Si2–F9", "group": "F", "length_ang": 1.729, "bond_order": 0.46, "charge": -0.61, "hydrogen_bonds_accepted": 1, "angle_from_the_leaving_atom": 90}]}, {"point": "saddle 4", "what": "Between the two ends of its descents, Si2–N5 breaks and H18 moves from N4 to N5.", "unstable_mode_per_cm": "110i", "that_mode_mostly_changes": ["Si2–N5", "N5–H18"], "free_energy_at_25_C_kJ_per_mol": {"ωB97M-V": 27.5, "PBE0-D3(BJ)": 29.5, "r²SCAN-D4": 15.8, "LC-ωPBE-D3(BJ)": 37.4, "ωB97M-V in C-PCM": 31.2}, "energy_without_thermal_terms_by_ωB97M-V_kJ_per_mol": -42.9, "centre": "Si2", "centre's_charge": 1.89, "centre's_neighbours": [{"atoms": "Si2–N5", "group": "N(Si)(Si), which leaves", "length_ang": 2.859, "bond_order": 0.09, "charge": -1.4, "hydrogen_bonds_accepted": 1}, {"atoms": "Si2–N1", "group": "NH₂", "length_ang": 1.726, "bond_order": 0.78, "charge": -1.02, "hydrogen_bonds_accepted": 1, "angle_from_the_leaving_atom": 179}, {"atoms": "Si2–N3", "group": "NH₃", "length_ang": 1.863, "bond_order": 0.54, "charge": -0.77, "hydrogen_bonds_accepted": 0, "angle_from_the_leaving_atom": 72}, {"atoms": "Si2–N4", "group": "NH₃", "length_ang": 1.878, "bond_order": 0.52, "charge": -0.77, "hydrogen_bonds_accepted": 0, "angle_from_the_leaving_atom": 68}, {"atoms": "Si2–F8", "group": "F", "length_ang": 1.675, "bond_order": 0.53, "charge": -0.62, "hydrogen_bonds_accepted": 0, "angle_from_the_leaving_atom": 82}, {"atoms": "Si2–F9", "group": "F", "length_ang": 1.678, "bond_order": 0.53, "charge": -0.63, "hydrogen_bonds_accepted": 0, "angle_from_the_leaving_atom": 83}], "other_changing_bonds": [{"atoms": "N5–H18", "length_ang": 1.89, "bond_order": 0.07}]}, {"point": "the products' complex", "molecules": "SiH₉N₃OF⁺ + Si₂H₇N + F⁻ + NH₃ + 2 H₂O", "free_energy_at_25_C_kJ_per_mol": {"ωB97M-V": -70.9, "PBE0-D3(BJ)": -64.4, "r²SCAN-D4": -80.4, "LC-ωPBE-D3(BJ)": -67.8, "ωB97M-V in C-PCM": -53.4}, "energy_without_thermal_terms_by_ωB97M-V_kJ_per_mol": -143.2, "centre": "Si2", "centre's_charge": 1.83, "centre's_neighbours": [{"atoms": "Si2–N5", "group": "NH(Si)(Si), which leaves", "length_ang": 4.213, "bond_order": 0, "charge": -1.2, "hydrogen_bonds_accepted": 0}, {"atoms": "Si2–N1", "group": "NH₃", "length_ang": 1.973, "bond_order": 0.44, "charge": -0.76, "hydrogen_bonds_accepted": 0}, {"atoms": "Si2–N3", "group": "NH₂", "length_ang": 1.704, "bond_order": 0.85, "charge": -1.04, "hydrogen_bonds_accepted": 0}, {"atoms": "Si2–N4", "group": "NH₃", "length_ang": 1.918, "bond_order": 0.48, "charge": -0.78, "hydrogen_bonds_accepted": 0}, {"atoms": "Si2–F8", "group": "F", "length_ang": 1.65, "bond_order": 0.56, "charge": -0.6, "hydrogen_bonds_accepted": 0}, {"atoms": "Si2–O12", "group": "OH", "length_ang": 1.642, "bond_order": 0.76, "charge": -0.92, "hydrogen_bonds_accepted": 1}]}], "other_minima": [{"point": "intermediate 4", "what": "an adduct", "molecules": "Si₃H₁₆N₄OF⁺ + F⁻ + NH₃ + 2 H₂O", "free_energy_at_25_C_kJ_per_mol": {"ωB97M-V": -73.4, "PBE0-D3(BJ)": -69.0, "r²SCAN-D4": -80.5, "LC-ωPBE-D3(BJ)": -75.7, "ωB97M-V in C-PCM": -62.5}, "energy_without_thermal_terms_by_ωB97M-V_kJ_per_mol": -163.7, "centre": "Si2", "centre's_charge": 1.76, "centre's_neighbours": [{"atoms": "Si2–N5", "group": "N(Si)(Si), which leaves", "length_ang": 1.815, "bond_order": 0.62, "charge": -1.32, "hydrogen_bonds_accepted": 0}, {"atoms": "Si2–N1", "group": "NH₃", "length_ang": 1.981, "bond_order": 0.46, "charge": -0.77, "hydrogen_bonds_accepted": 0, "angle_from_the_leaving_atom": 175}, {"atoms": "Si2–N3", "group": "NH₃", "length_ang": 1.965, "bond_order": 0.45, "charge": -0.74, "hydrogen_bonds_accepted": 0, "angle_from_the_leaving_atom": 91}, {"atoms": "Si2–N4", "group": "NH₃", "length_ang": 1.949, "bond_order": 0.47, "charge": -0.76, "hydrogen_bonds_accepted": 0, "angle_from_the_leaving_atom": 92}, {"atoms": "Si2–F8", "group": "F", "length_ang": 1.737, "bond_order": 0.46, "charge": -0.61, "hydrogen_bonds_accepted": 1, "angle_from_the_leaving_atom": 91}, {"atoms": "Si2–O12", "group": "OH", "length_ang": 1.694, "bond_order": 0.65, "charge": -0.95, "hydrogen_bonds_accepted": 0, "angle_from_the_leaving_atom": 95}]}], "net_reaction": {"about": "That bond's reaction with the neutral reagent, between separate molecules in the continuum with no explicit water, each at 1 mol/L but for water, which is pure. Against eight measured equilibria, ωB97M-V's net reactions are 28 kJ/mol (109%) too favourable for the four in which HF replaces a borate's OH, and 6 (47%) off on average for the rest. Against the NBS tables (Wagman et al., J. Phys. Chem. Ref. Data 11, Suppl. 2, 1982), ωB97M-V in SMD hydrates a lone HF 14 kJ/mol (43%) too weakly, and a water 4 kJ/mol (16%) too strongly, which by itself makes the side with HF too high.", "smiles": "F + N[Si](N)(N)N([SiH3])[SiH3] >> N[Si](N)(N)F + [SiH3]N[SiH3]", "free_energy_at_25_C_kJ_per_mol": {"ωB97M-V": -86.0, "PBE0-D3(BJ)": -80.4, "r²SCAN-D4": -90.2, "LC-ωPBE-D3(BJ)": -79.3, "CCSD(T)": -84.6, "ωB97M-V in C-PCM": -86.5}, "energy_without_thermal_terms_by_ωB97M-V_kJ_per_mol": -65.7}, "other_saddles_or_held_points": {"about": "These are the structures' own B3LYP-D4 energies, with no thermal terms, above the reactants' complex. None is on the paths above.", "list": [{"between": ["intermediate 4", "an adduct"], "is_a_saddle": true, "energy_kJ_per_mol": -17.9, "changing_bonds_ang": ["N–H 1.34", "O–H 1.18"]}, {"between": ["an adduct", "an adduct"], "is_a_saddle": true, "energy_kJ_per_mol": 13.8, "changing_bonds_ang": ["O–H 1.15", "O–H 1.02", "O–H 1.27"]}, {"between": ["the products' complex", "a side reaction's product"], "is_a_saddle": true, "energy_kJ_per_mol": 16.7, "changing_bonds_ang": ["Si–N 2.53", "N–Si 2.98"]}, {"between": ["intermediate 2", "an adduct"], "is_a_saddle": true, "energy_kJ_per_mol": 19.0, "changing_bonds_ang": ["Si–O 2.51"]}, {"between": ["intermediate 4", "an adduct"], "is_a_saddle": true, "energy_kJ_per_mol": 20.2, "changing_bonds_ang": ["N–H 1.32", "O–H 1.04", "O–H 1.20", "O–H 1.50"]}, {"between": ["intermediate 3", "an adduct"], "is_a_saddle": true, "energy_kJ_per_mol": 27.4, "changing_bonds_ang": ["N–H 1.38", "O–H 1.15"]}, {"between": ["the products' complex", "an adduct"], "is_a_saddle": true, "energy_kJ_per_mol": 32.9, "changing_bonds_ang": ["Si–N 2.27"]}, {"between": ["intermediate 2", "an adduct"], "is_a_saddle": true, "energy_kJ_per_mol": 32.9, "changing_bonds_ang": ["Si–O 2.55"]}, {"between": ["intermediate 4", "an adduct"], "is_a_saddle": true, "energy_kJ_per_mol": 33.4, "changing_bonds_ang": ["N–H 1.25", "N–H 1.39"]}, {"between": ["the products' complex", "an adduct"], "is_a_saddle": true, "energy_kJ_per_mol": 43.6, "changing_bonds_ang": ["Si–N 2.54"]}, {"between": ["an adduct", "an adduct"], "is_a_saddle": true, "energy_kJ_per_mol": 50.0, "changing_bonds_ang": ["N–H 1.28", "O–H 1.24"]}, {"between": ["the products' complex", "an adduct"], "is_a_saddle": true, "energy_kJ_per_mol": 54.0, "changing_bonds_ang": ["Si–N 2.93"]}, {"between": ["intermediate 3", "a side reaction's product"], "is_a_saddle": true, "energy_kJ_per_mol": 55.2, "changing_bonds_ang": ["N–Si 2.21", "N–H 1.31", "N–H 1.30"]}, {"between": ["the products' complex", "an adduct"], "is_a_saddle": true, "energy_kJ_per_mol": 57.7, "changing_bonds_ang": ["Si–N 2.07", "N–H 1.32", "O–H 1.20"]}, {"between": ["the products' complex", "an adduct"], "is_a_saddle": true, "energy_kJ_per_mol": 59.3, "changing_bonds_ang": ["Si–N 2.73", "N–H 1.09"]}, {"between": ["an adduct", "an adduct"], "is_a_saddle": true, "energy_kJ_per_mol": 62.2, "changing_bonds_ang": ["N–H 1.35", "N–H 1.27"]}]}, "starts_in_the_search": 30015, "series": ["Si–N(SiH₃)₂, with NH₂ or OH on the centre, in which what changes is the number of OH groups on the centre", "Si–N(SiH₃)₂, with NH₂ or F on the centre, in which what changes is the number of F groups on the centre", "Si(NH₂)₃ bound to N, in which what changes is the group that leaves", "Si(NH₂)₃ bound to SiH₃ through a bridge, in which what changes is the bridge", "Si(NH₂)₃–N(SiH₃)₂ with each etchant"], "structures_ang": {"the separate cluster": ["N 1.807 -1.118 0.863", "Si 0.476 -0.040 0.820", "N 1.180 1.517 1.002", "N -0.638 -0.689 1.956", "N -0.447 0.081 -0.665", "Si -1.771 -1.019 -0.920", "Si 0.114 1.170 -1.901", "H 1.645 -2.122 0.871", "H 2.655 -0.896 0.346", "H 0.599 2.352 0.958", "H 1.931 1.647 1.678", "H -1.552 -0.261 2.090", "H -0.289 -1.055 2.839", "H -2.937 -0.713 -0.053", "H -2.219 -0.906 -2.331", "H -1.373 -2.428 -0.673", "H -0.627 0.890 -3.157", "H -0.118 2.595 -1.552", "H 1.563 0.993 -2.170"], "the reactants' complex": ["N 0.644 -1.439 -0.083", "Si 0.979 -0.320 1.158", "N 2.635 -0.238 1.469", "N 0.387 1.248 0.445", "N 0.083 -0.560 2.608", "Si 0.176 0.523 3.979", "Si -0.947 -1.971 2.741", "F -2.091 1.186 -0.530", "F 1.547 2.029 -1.836", "N -0.929 1.987 -2.818", "O 1.829 -0.470 -2.585", "O -0.663 -0.751 -3.838", "O -2.043 -1.213 -1.456", "H -0.289 -1.485 -0.507", "H 1.046 -2.373 0.001", "H 3.024 -0.135 2.402", "H 3.319 -0.036 0.743", "H 0.462 2.027 1.108", "H -0.629 1.209 0.138", "H 0.864 -0.114 5.129", "H -1.181 0.932 4.413", "H 0.943 1.720 3.554", "H -2.069 -1.924 1.774", "H -1.492 -1.963 4.121", "H -0.185 -3.224 2.528", "H 0.927 1.548 -0.418", "H -1.502 1.782 -1.960", "H -0.952 1.147 -3.424", "H -1.290 2.803 -3.318", "H 0.070 2.136 -2.510", "H 1.525 -0.888 -1.749", "H 1.793 0.500 -2.365", "H -1.210 -1.008 -3.061", "H 0.253 -0.703 -3.474", "H -2.152 -0.295 -1.069", "H -2.883 -1.670 -1.311"], "saddle 1": ["N -0.081 0.822 1.477", "Si 0.685 0.534 -0.167", "N 0.800 -1.112 -0.624", "N 2.329 0.895 0.274", "N 0.102 1.743 -1.250", "Si -1.571 2.248 -1.368", "Si 1.262 2.524 -2.298", "F -1.643 -0.082 -0.404", "F 0.506 -0.995 3.316", "N -0.280 -2.796 1.572", "O -1.883 -1.589 -2.533", "O 3.035 -0.804 2.532", "O -2.910 -1.783 1.115", "H 0.175 0.093 2.213", "H -1.104 0.823 1.405", "H 0.138 -1.472 -1.309", "H 1.739 -1.459 -0.816", "H 3.064 0.631 -0.381", "H 2.536 1.824 0.641", "H -2.233 2.406 -0.055", "H -1.483 3.632 -1.929", "H -2.407 1.500 -2.334", "H 1.922 3.689 -1.655", "H 0.562 2.997 -3.516", "H 2.311 1.559 -2.708", "H 0.201 1.730 1.867", "H 0.037 -2.207 2.394", "H 0.180 -2.389 0.729", "H -0.031 -3.781 1.690", "H -1.306 -2.679 1.455", "H -1.841 -0.970 -1.761", "H -1.764 -1.022 -3.309", "H 2.128 -0.926 2.906", "H 2.869 -0.226 1.751", "H -3.561 -2.245 0.567", "H -2.486 -1.115 0.512"], "intermediate 1": ["N -0.973 -0.105 2.319", "Si -0.031 0.886 0.809", "N -1.560 0.888 -0.009", "N 1.145 -0.400 0.837", "N 0.300 2.256 1.873", "Si -0.856 3.544 1.924", "Si 1.798 2.281 2.741", "F 0.725 1.551 -0.598", "F -0.175 -2.038 -3.073", "N 0.593 -2.823 -0.673", "O 1.221 0.230 -3.009", "O -2.345 -1.383 -1.647", "O -0.014 -3.778 -5.019", "H -1.771 0.422 2.686", "H -1.334 -1.020 2.031", "H -1.658 1.516 -0.804", "H -2.435 0.842 0.509", "H 2.021 -0.216 0.351", "H 1.336 -0.896 1.705", "H -1.064 4.166 0.590", "H -0.381 4.592 2.860", "H -2.183 3.063 2.394", "H 1.912 1.116 3.659", "H 2.974 2.235 1.831", "H 1.879 3.523 3.547", "H -0.357 -0.272 3.120", "H 1.458 -3.371 -0.666", "H 0.732 -1.937 -0.120", "H 0.323 -2.574 -1.666", "H -0.154 -3.378 -0.243", "H 0.688 -0.601 -3.027", "H 1.011 0.654 -2.156", "H -2.004 -0.657 -1.075", "H -1.584 -1.614 -2.230", "H -0.054 -3.103 -4.291", "H 0.819 -3.598 -5.478"], "saddle 2": ["N -1.451 -0.035 -0.230", "Si -0.574 -1.631 0.566", "N 0.461 -1.659 -0.919", "N -2.107 -2.385 0.645", "N 0.141 -0.693 1.875", "Si -0.636 0.590 2.748", "Si 1.640 -1.269 2.554", "F 0.212 -3.071 1.114", "F 0.107 2.194 -0.810", "N 2.164 0.310 -0.972", "O 0.921 4.168 0.669", "O -1.348 -0.679 -3.141", "O -0.203 1.793 -3.339", "H -2.262 0.288 0.304", "H -1.806 -0.266 -1.168", "H -0.064 -1.510 -1.791", "H 0.968 -2.541 -1.018", "H -2.992 -1.948 0.411", "H -2.217 -3.327 1.008", "H -0.411 0.409 4.206", "H -0.125 1.936 2.383", "H -2.098 0.569 2.495", "H 2.599 -1.682 1.503", "H 2.244 -0.122 3.288", "H 1.485 -2.371 3.536", "H -0.832 0.792 -0.368", "H 2.659 0.367 -1.865", "H 1.338 -0.727 -0.928", "H 2.863 0.310 -0.226", "H 1.561 1.145 -0.875", "H 0.788 3.871 1.581", "H 0.599 3.407 0.112", "H -1.783 -0.949 -3.962", "H -0.971 0.220 -3.318", "H -0.775 2.486 -3.699", "H -0.098 2.012 -2.368"], "intermediate 2": ["N -1.213 -0.707 0.538", "Si -0.218 -0.496 -0.836", "N 0.948 0.656 0.146", "N -1.203 -1.967 -1.723", "N -0.629 0.662 -2.076", "Si -2.146 1.504 -1.918", "Si 0.445 0.917 -3.423", "F 2.232 -0.648 2.217", "F 1.124 -1.368 -1.253", "N 0.135 0.826 3.695", "O 0.489 -2.609 2.196", "O -0.510 2.635 1.751", "O 3.710 -1.559 0.262", "H -1.179 -0.061 1.322", "H -0.202 -2.172 1.663", "H 1.435 0.168 0.934", "H 1.685 1.047 -0.447", "H -2.210 -1.791 -1.806", "H -0.861 -2.123 -2.676", "H -2.175 2.363 -0.709", "H -2.349 2.348 -3.118", "H -3.270 0.538 -1.809", "H -0.026 2.078 -4.211", "H 1.824 1.178 -2.937", "H 0.500 -0.278 -4.307", "H 1.189 -1.906 2.251", "H 0.467 1.247 4.565", "H -0.594 0.157 3.955", "H 0.914 0.285 3.296", "H -1.442 2.525 1.512", "H -2.104 -1.197 0.507", "H 3.048 -1.611 -0.445", "H 0.446 1.458 0.569", "H -0.346 1.984 2.507", "H -1.102 -2.862 -1.232", "H 3.188 -1.221 1.040"], "saddle 3": ["N -0.764 0.353 -1.239", "Si 0.341 -0.179 0.225", "N 1.174 -1.164 1.679", "N -0.685 0.638 1.369", "N 1.667 0.968 -0.033", "Si 2.830 0.691 -1.285", "Si 1.767 2.313 1.057", "F -1.341 -1.940 0.368", "F 0.922 -1.414 -0.760", "N -1.093 3.222 -1.422", "O -3.586 -0.770 -0.234", "O -0.842 -3.252 2.531", "O -1.031 -3.403 -1.795", "H -0.886 1.400 -1.290", "H -1.704 -0.054 -1.178", "H 1.393 -0.561 2.478", "H 2.060 -1.579 1.376", "H -0.578 -4.153 2.294", "H -1.562 1.047 1.055", "H 3.688 1.892 -1.439", "H 3.725 -0.464 -1.005", "H 2.173 0.436 -2.594", "H 0.684 3.315 0.912", "H 3.047 3.021 0.776", "H 1.821 1.887 2.480", "H -0.374 0.058 -2.138", "H -1.139 -2.859 -0.973", "H -1.756 3.536 -2.133", "H -1.406 3.618 -0.532", "H -0.198 3.668 -1.636", "H -2.784 -1.283 0.049", "H -4.048 -1.353 -0.854", "H 0.591 -1.935 2.041", "H -1.130 -2.831 1.676", "H -0.814 0.261 2.304", "H -0.163 -3.133 -2.128"], "intermediate 3": ["N 0.076 -0.431 0.734", "Si 0.998 0.574 -0.678", "N 1.411 -0.956 -1.573", "N 1.904 1.652 -2.077", "N 0.554 2.130 0.203", "Si 1.626 2.735 1.410", "Si -0.921 2.931 -0.193", "F 2.462 0.470 0.194", "F -0.482 0.663 -1.568", "N -2.190 -2.159 2.680", "O -2.091 -3.133 0.076", "O 0.582 -3.347 -0.639", "O -2.762 -0.962 -1.492", "H 0.500 -0.261 1.649", "H 0.083 -1.444 0.585", "H 2.418 -1.088 -1.679", "H 1.016 -0.980 -2.514", "H 2.807 1.254 -2.351", "H 2.076 2.617 -1.782", "H 1.837 1.790 2.542", "H 1.048 3.972 2.002", "H 2.968 3.109 0.887", "H -2.136 2.118 0.091", "H -1.041 4.163 0.633", "H -1.001 3.371 -1.612", "H 1.234 -3.649 0.010", "H -1.273 -2.169 3.133", "H -2.515 -1.189 2.702", "H -2.821 -2.691 3.285", "H 1.337 1.701 -2.928", "H -1.137 -3.258 -0.135", "H -2.112 -2.795 1.018", "H 0.929 -2.448 -0.983", "H -0.906 -0.153 0.814", "H -1.965 -0.402 -1.515", "H -2.513 -1.734 -0.927"], "saddle 4": ["N -2.143 -0.639 1.365", "Si -1.159 -0.602 -0.052", "N -0.200 0.995 -0.066", "N -1.379 -2.150 -1.091", "N 0.499 -0.589 -2.381", "Si 2.045 -1.165 -2.085", "Si -0.179 0.173 -3.711", "F 0.191 -1.342 0.608", "F -2.262 0.135 -1.079", "N 2.903 -0.813 2.339", "O -1.399 1.614 2.981", "O -1.901 3.293 0.826", "O 1.331 1.397 2.386", "H -1.954 -1.377 2.043", "H -1.705 0.820 2.471", "H -0.809 1.827 -0.075", "H 0.445 1.102 0.739", "H -0.703 -1.955 -1.869", "H -2.317 -2.268 -1.483", "H 2.782 -0.412 -1.016", "H 2.061 -2.587 -1.610", "H 2.964 -1.139 -3.272", "H 0.693 0.205 -4.934", "H -0.547 1.608 -3.468", "H -1.460 -0.464 -4.160", "H -0.420 1.566 2.905", "H 3.759 -0.811 2.898", "H 2.365 -1.635 2.623", "H 3.181 -0.968 1.367", "H -2.845 3.236 0.619", "H -3.149 -0.538 1.241", "H 1.949 0.592 2.414", "H 0.353 0.966 -0.936", "H -1.792 2.769 1.658", "H -1.106 -3.018 -0.619", "H 1.907 2.175 2.420"], "the products' complex": ["N 1.919 1.131 1.771", "Si 0.055 1.515 1.252", "N -0.033 2.714 2.458", "N -1.681 1.964 0.572", "N 0.082 -1.313 -1.871", "Si 1.663 -0.676 -2.105", "Si -0.409 -2.959 -1.730", "F 0.666 1.898 -0.232", "F -2.211 0.406 -1.607", "N 1.262 -2.101 1.856", "O -2.753 -1.213 0.428", "O -0.396 -0.054 1.433", "O -1.183 2.064 -3.328", "H 2.504 1.973 1.750", "H 2.005 0.737 2.714", "H 2.030 -2.136 1.182", "H -0.867 3.265 2.640", "H -1.755 2.950 0.303", "H -1.903 1.396 -0.279", "H 2.422 -0.432 -0.847", "H 1.595 0.608 -2.848", "H 2.454 -1.660 -2.891", "H -0.453 -3.467 -0.332", "H -1.763 -3.141 -2.312", "H 0.567 -3.802 -2.469", "H -1.567 1.418 -2.673", "H -0.676 -0.626 -1.715", "H 1.682 -2.156 2.787", "H 0.720 -2.958 1.724", "H -2.684 -0.687 -0.405", "H 0.690 2.888 3.150", "H -1.959 -0.905 0.914", "H 0.274 -0.804 1.618", "H 2.361 0.463 1.131", "H -2.430 1.788 1.249", "H -0.228 1.911 -3.288"], "intermediate 4": ["N -1.780 -0.594 -0.304", "Si -0.333 0.717 0.030", "N -1.736 2.076 0.238", "N 0.950 -0.749 -0.040", "N 0.947 1.916 0.498", "Si 1.310 2.204 2.160", "Si 1.808 2.679 -0.790", "F -0.601 0.311 1.698", "F -0.459 -2.912 -0.999", "N 0.039 -1.131 -3.292", "O -0.281 -2.086 3.103", "O -0.233 1.046 -1.629", "O -0.634 -4.123 1.245", "H -2.371 -0.749 0.518", "H -1.414 -1.528 -0.588", "H -1.483 2.908 -0.304", "H -2.674 1.806 -0.075", "H 1.350 -0.935 0.883", "H 1.733 -0.501 -0.649", "H 2.352 3.260 2.262", "H 0.136 2.691 2.935", "H 1.845 1.009 2.869", "H 2.869 3.536 -0.188", "H 2.518 1.728 -1.687", "H 0.984 3.587 -1.631", "H 0.091 -4.764 1.289", "H -0.135 -1.928 -2.666", "H 0.966 -1.262 -3.703", "H -0.633 -1.190 -4.060", "H -0.399 -1.256 2.606", "H -1.832 2.378 1.212", "H -0.398 -2.801 2.434", "H -0.121 0.278 -2.264", "H -2.395 -0.286 -1.062", "H 0.563 -1.649 -0.392", "H -0.550 -3.688 0.342"]}, "run_times": ["search by a learned potential (OrbMol-v2) plus a model of solvation, 3 runs (36 atoms): 981 to 1,046 s each on 32 vCPUs (AMD EPYC).", "convergence of saddles, with the descents to their ends, by B3LYP-D4 in C-PCM water, in PySCF, 31 runs (36 atoms): 439 to 2,311 s each on 16 vCPUs (AMD EPYC, Intel Xeon).", "relaxation of the lowest candidates by B3LYP-D4 in C-PCM water, in PySCF, 9 runs (36 atoms): 578 to 957 s each on 16 vCPUs (AMD EPYC, Intel Xeon).", "vibrations by B3LYP-D4 in C-PCM water, in PySCF, 10 runs (36 atoms): 922 to 1,957 s each on 32 vCPUs (AMD EPYC, Intel Xeon).", "def2-TZVPD single points in PySCF, in four functionals in SMD water, and in ωB97M-V also in C-PCM and a vacuum, 17 runs (36 atoms): 705 to 1,128 s each on 8 vCPUs (AMD EPYC, Intel Xeon).", "search by a learned potential (OrbMol-v2) plus a model of solvation, 3 runs (11 to 19 atoms): 122 to 483 s each on 16 vCPUs (AMD EPYC).", "relaxation of the lowest candidates by B3LYP-D4 in C-PCM water, in PySCF (19 atoms): 196 s on 8 vCPUs (AMD EPYC).", "vibrations by B3LYP-D4 in C-PCM water, in PySCF, 2 runs (17 to 19 atoms): 161 to 234 s each on 16 vCPUs (AMD EPYC).", "relaxation of the lowest candidates by B3LYP-D4 in C-PCM water, in PySCF, 4 runs (2 to 17 atoms): 12 to 150 s each on 4 vCPUs (AMD EPYC).", "search by a learned potential (OrbMol-v2) plus a model of solvation, 2 runs (2 to 10 atoms): 11 to 133 s each on 4 vCPUs (AMD EPYC).", "vibrations by B3LYP-D4 in C-PCM water, in PySCF, 3 runs (2 to 11 atoms): 7 to 154 s each on 4 vCPUs (AMD EPYC).", "def2-TZVPD single points in PySCF, in four functionals in SMD water, and in ωB97M-V also in C-PCM and a vacuum, 5 runs (2 to 19 atoms): 11 to 182 s each on 4 vCPUs (AMD EPYC)."]}